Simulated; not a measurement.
{"formula": "CmPt2", "space_group": "Fd-3m", "property": "relaxed structure and formation energy", "method": {"name": "r²SCAN", "program": "dft", "known_error": "On compounds of Pa to Cm in our tests, with or without rVV10, it missed over 50 measured formation enthalpies by 0.07 to 0.08 eV per atom and 147 volumes by 2.2% on average."}, "notes": ["DFT took every step of the relaxation. No distortion of lower symmetry was looked for, except any that an order of spins or orbitals brings, so the crystal may be unstable against one.", "The values with spin–orbit coupling rest on a further run, with no atom moved and the spins started along c. All the others leave it out. With Pa to Cm we haven't tested the coupling's effect on the formation energy, which can differ much between functionals.", "The hull is built from a list of measured and predicted phases of these elements, in the same method. Most of those were relaxed by a learned potential and then loosely by DFT, which in a few left the potential's cell as it was.", "In our tests the cohesive energies of 22 transition metals missed by 0.4 eV per atom on average, and a compound carries its elements' errors in proportion.", "In our tests the cohesive energies of Th to Cm missed by up to 1 eV per atom.", "The density takes Cm's mass number as 247.", "The states at the Fermi level are averaged over about 0.1 eV.", "Nearly all the compounds of Cm from which the hull is built are copies of like elements' compounds, so a missing competing phase is likelier than usual.", "Curium has no stable isotope, so this crystal is radioactive.", "r²SCAN can choose the wrong magnetic order in a metal."], "values": {"formation_energy_eV_per_atom": -1.12, "energy_above_hull_meV_per_atom": 0, "cohesive_energy_eV_per_atom": 6.17, "band_gap_eV": 0.0, "states_at_fermi_level_per_eV_per_atom": 0.37, "unenhanced_sommerfeld_coefficient_mJ_per_K2_per_mol_of_atoms": 0.88, "density_g_per_cm3": 18.5, "volume_Å3_per_atom": 19.06, "magnetic_order": "antiferromagnetic", "kind_of_order_is_decided_in_this_method": true, "net_moment_μB_per_formula_unit": 0.0, "formation_energy_with_spin_orbit_eV_per_atom": -1.101, "band_gap_with_spin_orbit_eV": 0.0, "states_at_fermi_level_with_spin_orbit_per_eV_per_atom": 0.35, "dimensions_of_bonding": 3, "is_polar": false, "nearest_neighbours_Å": {"Pt–Pt": 2.72, "Cm–Pt": 3.19}, "neighbours": {"Cm": "12 Pt at 3.19 Å and 4 Cm at 3.34 Å", "Pt": "6 Pt at 2.72 Å and 6 Cm at 3.19 Å [icosahedron]"}, "lowest_mixture_of_other_formulas": [{"formula": "Cm3Pt5", "space_group": "P-62m", "share_of_atoms": 0.667, "formation_energy_eV_per_atom": -1.157, "structure_is_by_analogy": true}, {"formula": "CmPt3", "space_group": "R-3m", "share_of_atoms": 0.333, "formation_energy_eV_per_atom": -0.946, "structure_is_by_analogy": true}], "energy_above_that_mixture_meV_per_atom": -33}, "structure": {"origin_choice": 2, "cell": {"a": 7.706}, "sites": [["Cm", "8a", 0.125, 0.125, 0.125], ["Pt", "16d", 0.5, 0.5, 0.5]], "relaxed_in": "r²SCAN", "before_relaxation": {"source": "a measured one from the Crystallography Open Database", "space_group": "Fd-3m", "origin_choice": 2, "cell": {"a": 7.625}, "sites": [["Cm", "8a", 0.125, 0.125, 0.125], ["Pt", "16d", 0.5, 0.5, 0.5]]}}, "measured": ["Measured at an unlisted temperature: a = 7.625 Å (Erdmann and Keller, Journal of Solid State Chemistry 7, 40, 1973; COD 1524327). The relaxed volume is 3.2% larger."], "notes_on_the_results": {"notes": ["The formation energy is relative to antiferromagnetic distorted double hcp Cm and fcc Pt.", "Another structure of this formula, one built by analogy in space group Cmcm, lies 11 meV per atom above the crystal.", "The relaxed crystal is itself among the listed phases, and the Materials Project or the COD lists a sample in its space group."]}, "run_times": {"relaxation_and_ground_state": ["r²SCAN single point, 7 runs (6 atoms, spin-polarised): from 11 s (5×5×5 k-mesh) to 40 s (1,024 k-points) on 4 vCPUs (AMD EPYC), summing to 2.5 min.", "r²SCAN single point, 4 runs (12 atoms, spin-polarised): from 12 s (256 k-points, light settings) to 29 s (512 k-points) on 16 vCPUs (AMD EPYC), summing to 71 s.", "r²SCAN relaxation (6 atoms, 7×7×7 k-mesh, spin-polarised, 6 steps): 62 s on 4 vCPUs (AMD EPYC).", "r²SCAN single point with band energies (12 atoms, 512 k-points, bands at 98 k-points, spin-polarised): 43 s on 16 vCPUs (AMD EPYC).", "r²SCAN single point with density of states (12 atoms, 108 k-points, 864-point k-mesh for the density of states, spin-polarised): 18 s on 16 vCPUs (AMD EPYC).", "r²SCAN+SOC single point with density of states (12 atoms, 108 k-points, 864-point k-mesh for the density of states): 9.3 min on 16 vCPUs (AMD EPYC).", "Together these used 3.3 vCPU-hours."]}}